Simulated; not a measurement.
{"formula": "Na2ThF6", "space_group": "P321", "property": "Seebeck coefficient against doping and temperature", "of": {"carriers": "electrons"}, "method": {"name": "Boltzmann equation at a constant relaxation time, on r²SCAN's bands with spin–orbit coupling", "program": "The DFT code and BoltzTraP2 26.3.1", "known_error": "In our only tests with gaps over 1 eV in r²SCAN, on three oxides and TiCoSb, whose gaps reach 2.2 eV, it fell short of all 14 measured coefficients, typically by a third."}, "notes": ["BoltzTraP2 interpolated the bands from 80 k-points that symmetry leaves distinct, and misses further points near the edges by about 1 meV.", "Each mass is that of one parabolic band with as many electrons and the same conductivity or Seebeck coefficient.", "While one sign of carrier conducts, the coefficient depends on how the relaxation time changes with energy, and not on its length. The second set of values has scattering in proportion to the density of states, which in doped crystals missed measurements by more, nearly always falling short, and sometimes had the wrong sign.", "Doping only moves the Fermi level in the static crystal's bands, which is crude at 10²¹ per cm³. Phonon drag and polarons are left out, and whether the crystal can be so doped or so heated isn't calculated.", "The remaining notes are on the crystal's structure and ground state.", "The gap of a halide in r²SCAN is typically 25 to 35% too narrow, by our tests.", "With spin–orbit coupling a gap in r²SCAN is usually too narrow, so it needn't be nearer the real one than the gap without."], "caution": "Some of these results are doubtful; see the notes after them.", "structure": {"cell": {"a": 5.946, "c": 3.838}, "sites": [["Na", "2d", "1/3", "2/3", 0.4111], ["Th", "1a", 0, 0, 0], ["F", "3e", 0.618, 0, 0], ["F", "3f", 0.2536, 0, 0.5]], "relaxed_in": "r²SCAN", "starting_structure": "a calculated one from the Materials Project"}, "values": {"net_doping_per_cm3": [1e+18, 1e+19, 1e+20, 1e+21], "seebeck_coefficient_microvolt_per_K": {"300 K": [-817, -619, -420, -217], "600 K": [-851, -652, -454, -253], "900 K": [-884, -686, -487, -288]}, "seebeck_coefficient_with_scattering_by_density_of_states_microvolt_per_K": {"300 K": [-812, -614, -414, -210], "600 K": [-839, -640, -442, -240], "900 K": [-872, -673, -475, -276]}, "seebeck_coefficient_by_axis_microvolt_per_K": {"a": {"300 K": [-928, -730, -531, -329], "600 K": [-939, -741, -542, -342], "900 K": [-948, -750, -552, -352]}, "c": {"300 K": [-815, -616, -418, -215], "600 K": [-847, -648, -450, -249], "900 K": [-880, -681, -483, -284]}}, "conductivity_over_relaxation_time_1e18_per_ohm_m_s": {"300 K": [0.0014, 0.014, 0.13, 1.3], "600 K": [0.00078, 0.0078, 0.078, 0.74], "900 K": [0.00055, 0.0054, 0.054, 0.52]}, "conductivity_over_relaxation_time_by_axis_1e18_per_ohm_m_s": {"a": {"300 K": [4e-05, 0.0004, 0.004, 0.043], "600 K": [5.2e-05, 0.00052, 0.0052, 0.052], "900 K": [5.2e-05, 0.00052, 0.0052, 0.052]}, "c": {"300 K": [0.004, 0.04, 0.4, 3.8], "600 K": [0.0022, 0.022, 0.22, 2.1], "900 K": [0.0015, 0.015, 0.15, 1.5]}}, "fermi_level_above_the_conduction_band_bottom_eV": {"300 K": [-0.21, -0.15, -0.09, -0.03], "600 K": [-0.46, -0.34, -0.22, -0.1], "900 K": [-0.71, -0.54, -0.36, -0.17]}, "conductivity_mass_in_electron_masses": {"300 K": [21, 21, 21, 22], "600 K": [36, 36, 36, 38], "900 K": [52, 52, 52, 54]}, "seebeck_mass_in_electron_masses": {"300 K": [12, 12, 12, 11], "600 K": [7.9, 7.9, 7.9, 7.5], "900 K": [6.9, 6.9, 6.8, 6.7]}, "highest_power_factor_over_relaxation_time_1e10_W_per_m_K2_s": {"300 K": 6.1, "600 K": 4.7, "900 K": 4.3}, "doping_at_that_power_factor_per_cm3": {"300 K": 1e+21, "600 K": 1e+21, "900 K": 1e+21}, "seebeck_coefficient_at_that_power_factor_microvolt_per_K": {"300 K": -217, "600 K": -253, "900 K": -288}, "gap_of_these_bands_eV": 7.2}, "ground_state": {"method": "r²SCAN", "program": "dft", "energy_above_hull_meV_per_atom": 0, "magnetic_order": "none"}, "notes_on_the_results": {"notes": ["The electrons are so heavy that they may hop rather than move in bands, which the calculation assumes.", "The bands have a gap of 7.20 eV, against a gap of 7.35 eV without spin–orbit coupling. r²SCAN puts empty f bands too low and filled ones too high, so these results would be unreliable if the narrow f bands of Th lay near a band edge, which this calculation doesn't tell.", "Within 0.3 eV of their bottom, the conduction bands have minima at A (one valley), at K (one valley, 0.05 eV higher), at L (one valley, 0.18 eV higher) and at H (2 valleys, 0.19 eV higher). Valleys with a barrier of under 15 meV between them count as one.", "The values without an axis are for grains of all orientations side by side. It can conduct under 5% as well in the plane of a and b as it does at best, so the coefficient there is of little use.", "The highest power factor is sought among the dopings of 10¹⁷ to 10²¹ per cm³ that give the coefficient the carriers' own sign, and leave the Fermi level within 0.5 eV of the gap. At 300, 600 and 900 K it is still rising at one of those limits."]}, "run_times": {"this_property": ["r²SCAN+SOC single point with band energies, 2 runs (9 atoms, 96 k-points): 9 s (bands at 54 k-points) and 13 s (bands at 62 k-points) on 16 vCPUs (AMD EPYC).", "BoltzTraP2, band interpolation and Boltzmann transport (9 atoms, 32 bands, 80 irreducible k-points): 11 s on 4 vCPUs (AMD EPYC).", "BoltzTraP2, band interpolation and search for valleys (9 atoms, 32 bands, 80 irreducible k-points): 3 s on 4 vCPUs (AMD EPYC).", "Together these used 6.8 vCPU-minutes."]}}